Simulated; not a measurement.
{"material": "amorphous Zn₅₈Ge₂₂In₁₄Sn₆ oxide", "nominal_atomic_percent": {"Ge": 9.36, "In": 5.96, "O": 57.45, "Sn": 2.55, "Zn": 24.68}, "how_its_cells_were_made": "The learned potential PET-MAD-S 1.6 cooled 6 melts of about 101 atoms (starting temperature 2900 to 3500 K) at 63 to 77 K/ps, with its pressure corrected to DFT's, to 45% of their starting temperature, and then to 300 K in a few ps. VASP, in r²SCAN+rVV10 without spin, then relaxed each glass's atoms and volume at 0 K. Springs kept the hot anions from pairing. So fast a quench leaves more disorder than a real glass has, and the composition may really crystallise or unmix.", "cell": "Number 3 of 6. One cell's values scatter about the glass's.", "atoms_in_the_cell": {"Ge": 9, "In": 6, "O": 58, "Sn": 3, "Zn": 25}, "structure": {"method": "A learned potential's quench, last relaxed in r²SCAN+rVV10 by our DFT code.", "cubic_cell_side_angstrom": 10.804, "positions_angstrom": {"Ge": [[8.25, 1.4, 3.4], [10.41, 6.96, 4.11], [7.88, 5.46, 8.61], [4.62, 3.34, 2.04], [4.04, 2.7, 7.47], [6.21, 9.51, 9.11], [1.64, 6.07, 9.59], [0.15, 10.2, 4.46], [4.63, 1.2, 10.21]], "In": [[9.32, 8.66, 9.93], [2.62, 8.45, 3.93], [8.14, 6.4, 1.23], [3.09, 8.82, 10.09], [5.56, 8.29, 5.97], [7.68, 3.04, 0.38]], "O": [[9.65, 0.46, 2.94], [3.5, 4.78, 2.13], [6.14, 6.86, 1.24], [8.86, 6.24, 3.44], [5.72, 2.51, 6.85], [8.47, 3.0, 4.08], [7.45, 1.54, 1.84], [4.97, 2.69, 3.62], [0.54, 3.94, 2.4], [3.63, 4.32, 7.06], [1.42, 6.48, 7.86], [5.0, 10.31, 5.95], [4.95, 10.66, 0.67], [8.57, 5.94, 7.06], [1.0, 6.97, 2.8], [5.88, 4.13, 1.11], [0.14, 5.24, 4.58], [6.31, 4.91, 5.06], [3.92, 2.11, 1.01], [9.95, 9.0, 8.03], [4.66, 8.43, 4.01], [3.04, 1.54, 6.55], [1.45, 9.3, 5.46], [7.51, 9.75, 10.27], [0.07, 3.66, 7.19], [8.33, 6.64, 9.83], [0.23, 1.13, 8.07], [3.81, 2.42, 9.15], [3.39, 6.17, 10.05], [1.22, 9.86, 2.95], [0.69, 1.07, 4.84], [4.43, 6.93, 6.96], [9.52, 7.93, 1.05], [0.06, 10.01, 0.05], [9.76, 2.28, 10.7], [2.2, 3.28, 4.46], [10.4, 7.3, 5.88], [1.35, 1.39, 1.62], [1.15, 7.6, 10.39], [5.07, 0.03, 8.72], [5.06, 8.31, 9.74], [6.97, 0.92, 4.55], [7.9, 0.82, 7.69], [6.84, 9.62, 2.78], [0.73, 4.67, 9.93], [10.04, 8.65, 3.58], [6.87, 8.74, 7.69], [7.45, 7.94, 5.21], [9.44, 10.18, 5.48], [8.3, 3.8, 9.07], [6.14, 5.27, 8.48], [8.87, 4.5, 1.29], [2.82, 0.2, 10.32], [2.75, 8.9, 1.37], [3.62, 0.21, 3.48], [2.27, 9.43, 8.22], [2.74, 6.4, 4.66], [6.32, 1.89, 10.1]], "Sn": [[2.97, 0.24, 1.59], [1.94, 4.99, 3.49], [0.6, 8.54, 1.46]], "Zn": [[4.88, 6.65, 8.83], [9.59, 0.12, 7.29], [5.72, 8.05, 2.54], [10.26, 2.88, 8.83], [9.57, 4.32, 3.24], [8.72, 8.15, 6.75], [10.57, 5.4, 6.63], [5.43, 10.55, 3.87], [10.73, 3.87, 0.62], [6.85, 10.64, 1.1], [0.95, 2.18, 3.3], [0.89, 8.41, 7.17], [0.96, 2.18, 6.41], [6.53, 0.5, 6.5], [4.66, 5.72, 0.73], [3.42, 1.81, 4.57], [7.07, 2.38, 8.37], [2.73, 5.98, 6.51], [1.18, 0.11, 9.3], [7.77, 6.02, 5.08], [10.38, 0.84, 1.04], [3.47, 10.48, 7.16], [5.38, 5.1, 6.63], [8.27, 9.28, 4.03], [6.5, 3.05, 4.79]]}}, "density": {"method": "The volume that VASP's r²SCAN+rVV10 gave after the learned potential's quench.", "known_error": "It was 4% from the measured density (root mean square) in 45 oxide glasses and dense films.", "g_per_cm3": 5.61}, "thermal_conductivity": {"method": "Calculated by the harmonic theory of Allen and Feldman, in r²SCAN+rVV10 without spin, by our plane-wave PAW DFT code. That relaxed the cell's atoms again at its volume, to 0.003 eV/Å, and found its force constants by perturbation theory, at 500 eV and Γ. They were interpolated to 4×4×4 wavevectors, with the long-ranged forces of the Born charges. A mode's diffusivity sums its couplings to the others by the heat flux, and we gave that sum's delta function a Gaussian's standard deviation of 0.97 meV, which is four spacings of the lower half of the modes. The modes have Bose–Einstein statistics, and the structure is frozen at every temperature. Anharmonicity, the long free paths of sound waves, any electrons' heat and a film's interfaces are left out.", "known_error": "It usually reads low, and it failed its check on films. For about 55 bulk oxide glasses at room temperature, it gave a median 0.8 of the measured value, and 0.65 to 1.1 for eight in ten. About a quarter of those were measured as diffusivities, which we multiplied by our own heat capacities. For 19 oxide and nitride films the median was 0.8 too, but that range was 0.5 to 1.6, and it predicted the changes between one laboratory's films no better than assuming none. In–Zn and In–Ga–Zn oxides read 0.45 to 0.75, and no oxide of Hf or Zr could be checked. Other temperatures are nearly unchecked, and the cold values can be much lower still, as Si₃N₄'s was at 100 K.", "at_300_k_w_per_m_k": 0.698, "along_x_y_and_z_at_300_k_w_per_m_k": [0.651, 0.734, 0.708], "by_temperature_w_per_m_k": {"100 K": 0.414, "150 K": 0.531, "200 K": 0.609, "250 K": 0.661, "300 K": 0.698, "400 K": 0.742, "500 K": 0.766, "600 K": 0.781}}, "dielectric_response": {"method": "Perturbation theory in r²SCAN+rVV10 by our DFT code, on a shifted 2×2×2 mesh, with the ions' part from the harmonic modes at Γ. One soft mode can dominate that part in a cell.", "known_error": "These weren't themselves checked against measurements. In 356 oxide cells both constants were a median 2% above those of a method in VASP, whose static constant erred by about 25% against measured oxides. That one was 1.6 to 1.8 times too high for five of nine films with much La or Zr, and only 0.4 to 0.6 of the four highest measured constants, those of Nb₂O₅, SrTa₂O₆, LaLuO₃ and a bismuth borate.", "electronic_dielectric_constant": 3.95, "static_dielectric_constant": 12.9, "mean_born_charges_e": {"Ge": 3.46, "In": 3.24, "O": -2.0, "Sn": 4.08, "Zn": 2.13}}, "run_times": ["r²SCAN+rVV10 relaxation, perturbation theory with a field and Allen–Feldman sums in our DFT code (101 atoms): 882 s on 16 vCPUs (AMD EPYC)."]}